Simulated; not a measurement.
{"formula": "Cu3Al", "space_group": "Pm-3m", "property": "electric field gradients and quadrupole couplings", "method": {"name": "r²SCAN", "program": "dft", "known_error": "In our tests on 74 crystals, 83 quadrupole couplings of various elements lay typically 10% from the measured ones, and within 25% four times in five, though small ones can be far off."}, "notes": ["The gradients are for atoms at rest. Vzz is the tensor's principal value of largest size. A coupling is the size of eQVzz/h, for the isotope's tabulated quadrupole moment Q (Stone, IAEA, INDC(NDS)-0833, 2021)."], "values": {"sites": {"Cu": {"Vzz_1e21_V_per_m2": -2.47, "asymmetry": 0.0, "Vzz_axis": "along ⟨100⟩", "isotope": "63Cu", "quadrupole_coupling_size_MHz": 13.2, "highest_NQR_line_MHz": 6.58}, "Al": {"Vzz_1e21_V_per_m2": 0.0}}}, "structure": {"cell": {"a": 3.642}, "sites": [["Cu", "3c", 0, 0.5, 0.5], ["Al", "1a", 0, 0, 0]], "relaxed_in": "r²SCAN", "starting_structure": "an ordered model of a disordered alloy, made by putting other elements into a structure from the Materials Project or the Crystallography Open Database and relaxing it with the learned potential PET-OMat"}, "ground_state": {"method": "r²SCAN", "program": "dft", "energy_above_hull_meV_per_atom": 11, "magnetic_order": "none"}, "notes_on_the_results": {"notes": ["Among the atoms of Cu, Vzz lies along 3 different directions.", "By Löwdin's projections, Cu's d orbitals hold 9.75 electrons, and dxy + dx²−y² − (dxz + dyz)/2 − dz² is −0.04, with z along the axis of Vzz. These counts move charge from anions to cations, so they compare only between sites with like neighbours, and to about 0.03 electron. A positive imbalance makes Vzz more positive, but uneven p orbitals, which aren't counted, often outweigh it.", "The remaining notes are on the crystal's structure and ground state.", "The crystal lies 11 meV per atom above another structure of this formula, one from the Materials Project in space group Pmmn."]}, "run_times": {"this_property": ["r²SCAN single point with electric field gradients, 2 runs (4 atoms): 6 s (8,788 k-points) and 28 s (21,296 k-points) on 4 vCPUs.", "r²SCAN single point (4 atoms, 4,394 k-points): 11 s on 4 vCPUs (Intel Xeon).", "Together these used 3.0 vCPU-minutes."]}}